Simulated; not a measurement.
{"formula": "TlSbF6", "space_group": "R-3m", "property": "large polarons", "method": {"name": "r²SCAN, by Fröhlich's model and Feynman's solution of it, from the band masses, the Born charges and the vibrations at Γ", "program": "dft", "known_error": "In our tests on six simple semiconductors and halides, the electrons' coupling lay within 20% of the value that follows from measurements in five (listed by Devreese, arXiv:cond-mat/0004497) and was half of it in CuCl (whose measured phonon we took from memory), and holes, edges of d or f bands and compounds of Pb, Bi or Po weren't tested."}, "notes": ["Spin–orbit coupling is left out. Where an edge is made of the levels of Tl or Sb, other than s levels, it can change that carrier's mass severalfold, and the other values change with the mass.", "Masses are in electron masses, at the polar phonons' energy from each band edge, and α is the Fröhlich coupling. The model leaves out short-range forces, which can trap a carrier whatever its α.", "Here k is in the reciprocal vectors of the cell that is given.", "The remaining notes are on the crystal's structure and ground state.", "A real form can lie above another if it is made at high pressure or temperature. DFT can also misrank two forms, as r²SCAN puts rutile above anatase, and hcp Co above bcc.", "Without spin–orbit coupling, the gap in r²SCAN of a halide of Tl or Pb is typically about 10% too narrow."], "caution": "Some of these results are doubtful; see the notes after them.", "structure": {"cell": {"a": 7.754, "c": 7.717}, "sites": [["Tl", "3a", 0, 0, 0], ["Sb", "3b", 0, 0, 0.5], ["F", "18h", 0.114, 0.886, 0.6451]], "relaxed_in": "r²SCAN", "starting_structure": "a calculated one from the Materials Project"}, "values": {"electron_frohlich_coupling": null, "electron_polaron_binding_meV": null, "electron_polaron_mass_m_e": null, "hole_frohlich_coupling": null, "hole_polaron_binding_meV": null, "hole_polaron_mass_m_e": null, "mean_longitudinal_polar_phonon_meV": null}, "ground_state": {"method": "r²SCAN", "program": "dft", "energy_above_hull_meV_per_atom": 6, "magnetic_order": "none"}, "notes_on_the_results": {"notes": ["A vibration at Γ is imaginary, at 45i cm⁻¹, so the crystal would distort. That vibration's kinetic energy is 100% F.", "ε∞ is 2.37. What follows is for the undistorted crystal, and leaves out any vibration that stays imaginary with the long wave's own field. By the others, 1/ε∞ − 1/ε₀, as a mean over directions, is 0.313. The longitudinal polar modes that screen most lie between 9 and 83 meV. One mean stands for them only roughly. Of all this, only ε∞ counts as a value.", "Electrons, at the zone-boundary point k = (0.5, 0, 0.5): the conductivity mass is 0.91, and α uses ⟨√m⟩² = 0.94. Summed over the polar modes, α is 8.63, and with a mean phonon of 20 meV the length √(ħ/2mω) is 14.2 Å. The polaron is bound by 218 meV, and its mass is 57. The polaron's binding and mass are unsure, since so strongly coupled a carrier may well trap itself and hop, which a large polaron's model doesn't describe. None of these numbers for the electrons counts as a value, since the crystal would distort.", "Holes, at a point near k = (0, 0.59, 0.64): the conductivity mass is 2.7, and α uses ⟨√m⟩² = 3.3. Summed over the polar modes, α is 16.06, and with a mean phonon of 20 meV the length √(ħ/2mω) is 7.6 Å. The polaron is bound by 611 meV, and its mass is 7600. With the band's anisotropy, the coupling is taken to add to the polaron's mass as α = 19.98 would in a round band. By direction and band, the masses run from about 1.3 to 6.5 or more, so one mass stands for them only roughly. The polaron's binding and mass are unsure, since so strongly coupled a carrier may well trap itself and hop, which a large polaron's model doesn't describe. None of these numbers for the holes counts as a value, since the crystal would distort.", "The remaining notes are on the crystal's structure and ground state.", "The crystal lies 6 meV per atom above another structure of this formula, one built by analogy with a form of TlAsF₆, in space group R-3."]}, "run_times": {"this_property": ["r²SCAN DFPT Γ-point phonons, permittivity and Born charges with their ground state (8 atoms, 80 k-points, further k-points of its own for the field's response): 14 s on 16 vCPUs (AMD EPYC).", "r²SCAN single point with band energies, 2 runs (8 atoms, 80 k-points): 6 s (bands at 1 k-point) and 11 s (bands at 98 k-points) on 4 vCPUs (AMD EPYC).", "r²SCAN single point with band energies (8 atoms, 80 k-points, bands at 393 k-points): 10 s on 16 vCPUs (AMD EPYC).", "Together these used 7.5 vCPU-minutes."]}}